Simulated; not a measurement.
{"formula": "Sr2Rh4Sn3Ge", "space_group": "P-4m2", "property": "optical response and colour of a metal", "method": {"name": "r²SCAN", "program": "dft", "known_error": "In our tests on 21 metals, its reflectance near 633 nm missed the measured one by 4 percentage points in the median, but by 19 to 28 in copper, TiN and AuAl₂, and in an earlier test by 38 in VN."}, "notes": ["The spectrum is that of independent particles, without local fields or spin–orbit coupling. The free electrons' damping isn't calculated, but taken as 0.1 eV. The transitions between bands are smeared by 0.1 eV, and their lifetimes, which would smooth peaks and dips, are left out.", "A reflectance is a flat surface's at normal incidence, and the colour is that of its mirror reflection in daylight. They and ε are means over polarisations. The film is free-standing and has that mean ε, and the sunlight is AM1.5G. The sphere is far smaller than the wavelength, and a value for a range is a mean over photon energy.", "The lowest plasmon is taken as the first energy at which ε₁ rises through zero with an ε₂ under 2, or under 5 if that zero is sharp. The strongest peak of energy loss can lie far higher. Over 8 eV ε₁ often grazes zero, so the plasmon can be many eV wide, and another zero could have counted. Its energy hasn't been tested against measurement."], "structure": {"cell": {"a": 4.492, "c": 10.614}, "sites": [["Sr", "2g", 0, 0.5, 0.2517], ["Rh", "1a", 0, 0, 0], ["Rh", "1b", 0.5, 0.5, 0], ["Rh", "2g", 0, 0.5, 0.621], ["Sn", "1c", 0.5, 0.5, 0.5], ["Sn", "2g", 0, 0.5, 0.8715], ["Ge", "1d", 0, 0, 0.5]], "relaxed_in": "r²SCAN", "starting_structure": "a calculated one from the Alexandria database"}, "values": {"unscreened_plasma_energy_of_free_electrons_eV": 3.71, "least_unscreened_plasma_energy_over_polarisations_eV": 2.21, "polarisation_of_plasmon_and_onset": "across c", "lowest_plasmon_eV": 12.21, "interband_onset_eV": null, "reflectance_percent": {"450 nm": 48, "550 nm": 54, "633 nm": 58, "650 nm": 60}, "permittivity_at_633_nm": {"ε1": -5.5, "ε2": 11}, "interband_ε2": {"0.5 eV": 96, "0.75 eV": 51, "1 eV": 38, "1.25 eV": 30, "1.5 eV": 19, "2 eV": 11, "3 eV": 7.2, "5 eV": 5.3}, "plasmonic_quality_−ε1/ε2_at_633_nm": 0.48, "colour_CIELAB": {"L*": 79, "a*": 0, "b*": 7, "C*": 7}, "sunlight_absorbed_by_an_opaque_piece_percent": 37, "daylight_through_a_10_nm_film_percent": 37, "width_of_hyperbolic_range_eV": 0.0, "absorption_of_a_small_sphere_in_water_um2_per_um3": {"400 to 700 nm": 28, "700 to 1350 nm": 5.3}, "mean_interband_ε2_from_800_to_2500_nm": 42}, "ground_state": {"method": "r²SCAN", "program": "dft", "energy_above_hull_meV_per_atom": 56, "magnetic_order": "none"}, "notes_on_the_results": {"notes": ["The free electrons' plasma energy is 3.71 eV (4.3 across c and 2.2 along c). The plasmon is given for light polarised across c, where the crystal conducts best. That polarisation's ε₁ first rises through zero at 3.89 eV, but with an ε₂ of 4.7 that is too damped to count as a plasmon. With such a loss a zero counts only if its width is under a fifth of its energy, and this one's width is 2.24 eV. The lowest zero that is sharp, or has little loss, is the plasmon at 12.21 eV.", "For light polarised across c, the ε₂ of the transitions between bands is already over 1 at 0.3 eV, the lowest energy that is looked at, so no onset is given. A clear window, in which it stays under 1 just above the plasmon, is looked for only where the plasmon lies under 5 eV.", "At 633 nm, depending on the polarisation, it reflects 56% across c and 62% along c, a contrast of 6 points.", "Between 0.5 and 5 eV, a small sphere of it in water absorbs with its most prominent peak at 3.52 eV, where its cross-section for each volume is 55 μm² per μm³ and ε is −1.3 + 5.4i for the polarisation that absorbs most. The sphere's plasmon needs ε₁ near −3.5 and a small ε₂.", "From 3.30 eV to 3.88 eV, ε₁ is negative for one polarisation and positive for another, and that is the widest of several such stretches. But to count as hyperbolic it has to be larger in size than ε₂ in both, and no such range is 0.05 eV wide. Within that stretch it comes nearest at 3.60 eV, where ε is −1.0 + 5.2i across c and 1.1 + 5.5i along c."]}, "run_times": {"this_property": ["r²SCAN single point with independent-particle optics (10 atoms, 294 k-points, 147-point k-mesh for the optics, 167 bands, k·p interpolation between the k-points): 81 s on 4 vCPUs (AMD EPYC)."]}}